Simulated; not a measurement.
{"material": "Ca(001) on Ta-ended Ta₂N(10−11) (ε-Fe₂N structure)", "family": "metal films on conducting carbides and nitrides", "design": {"metal": "Ca(001)", "substrate": "Ta2N(10-11):Ta"}, "interface": "Ca(001) on Ta-ended Ta₂N(10−11) (ε-Fe₂N structure)", "metal_structure": "fcc", "model": "A clean film on a clean face, at 0 K. It is strained to a common cell with at least six of its atoms to a layer, and never to a smaller one or a multiple of that, even where the two lattices match, so it usually meets the face at many different sites. The work of adhesion is the work to part them, or twice the metal's surface energy if that is less. The contact angle follows from it by the Young–Dupré equation.", "method": "r²SCAN+rVV10 with PAW at 450 eV, in the DFT code. The learned potential PET-MAD searched for the face's reconstruction and the film's placing, and DFT relaxed the lowest that it found, with the ceramic's lower half held and the film's outer layers rigid. There is no dipole correction. Each material's crystal and surface energy, and an insulator's band edges, were calculated once beforehand, and aren't among this design's timed runs.", "check_against_measurements": {"summary": "The work of adhesion was compared with published wetting, mostly read at second hand (Samsonov 1980, Xiao 1996, Nicholas 1998, Frage 2002, and others). Nearly all is of liquid drops, whose works were divided by 0.78, the median ratio of the liquids' measured tensions to the calculated surface energies. Only six pairs on these crystals were scored, too few for a verdict. Changes between Ag, Cu, Co and Ni on TiN were 0.89 J/m² off, against 1.68 for predicting none. The one change of substrate was 2.7 J/m² off, against a single doubtful angle for Co on ZrN, so the least change is supported only for a change of metal. On TiN and TiC, Ag, Cu, Co and Sn came out 0.5 to 1.2 J/m² too high. Pairs that reacted in the laboratory or were disputed were left out, though some are allowed here, such as Co on TiC. The angle was not scored, and the height is unchecked. Those six are all on the rock salt structure. Two that were found later, Cu on Mo₂C and Ag on Ti₂SnC, were missed by 0.1 and 0.2 J/m². The second was calculated to wet fully, so its value is just twice silver's surface energy. The other structures are unchecked, as are films of Sb, Bi and compounds.", "properties": {"work of adhesion": {"bar": "missed, with an error in a change of 1.30 J/m² where at most 0.45 was allowed, on 4 independent changes where 8 were needed", "least_change_taken_as_resolved": "1.5 J/m²"}}}, "warnings": ["This face's ending names its highest atoms, or an ionic crystal's highest cation, which needn't make up its whole outer plane."], "caution": "Some of these results are doubtful; see the notes after them.", "work_of_adhesion_J_per_m2": 1.1, "work_to_part_J_per_m2": 2.42, "work_to_part_before_sides_relax_J_per_m2": 2.94, "work_to_part_by_PET_MAD_J_per_m2": 2.09, "given_back_as_sides_relax_J_per_m2": {"film": 0.47, "ceramic": 0.05}, "contact_angle_degrees": 0, "metal_surface_energy_J_per_m2": 0.55, "ceramic_surface_energy_mean_of_both_faces_J_per_m2": 3.28, "first_layer_above_highest_ceramic_atom_angstrom": 1.73, "first_layer_to_nearest_ceramic_atom": {"Ca–Ta": {"least_angstrom": 3.13, "mean_angstrom": 3.19, "film_atoms": 7, "film_atoms_near_the_least": 7, "near_means_within_angstrom": 0.35}, "Ca–N": {"least_angstrom": 2.57, "mean_angstrom": 3.46, "film_atoms": 7, "film_atoms_near_the_least": 3, "near_means_within_angstrom": 0.35}}, "in_the_top_angstrom_of_a_cell_of_the_bare_face": "3 Ta", "area_angstrom2": 106.4, "film_principal_strains": [0.0377, -0.0485], "angle_as_laid_between_film_shortest_in_plane_bond_and_face_shortest_repeat_degrees": 47.5, "k_mesh": [5, 2, 1], "crystals": ["Ta₂N is indexed in P-31m, with a = 5.279 Å, c = 4.921 Å, as DFT relaxed it. It started from the Materials Project's entry mp-1079438, which PET-MAD relaxed first."], "structure_relaxed_by_PET_MAD": {"cell_angstrom": [[1.931, -4.913, 0.0], [17.789, 9.826, 0.0], [0.0, 0.0, 30.78]], "elements": ["Ta", "Ta", "Ta", "Ta", "Ta", "Ta", "Ta", "Ta", "Ta", "N", "N", "N", "Ta", "Ta", "Ta", "N", "N", "N", "Ta", "Ta", "Ta", "N", "N", "N", "Ta", "Ta", "Ta", "Ta", "Ta", "Ta", "Ta", "Ta", "Ta", "Ta", "Ta", "Ta", "N", "N", "N", "Ta", "Ta", "Ta", "N", "N", "N", "Ta", "Ta", "Ta", "N", "N", "N", "Ta", "Ta", "Ta", "Ta", "Ta", "Ta", "Ta", "Ta", "Ta", "Ta", "Ta", "Ta", "N", "N", "N", "Ta", "Ta", "Ta", "N", "N", "N", "Ta", "Ta", "Ta", "N", "N", "N", "Ta", "Ta", "Ta", "Ca", "Ca", "Ca", "Ca", "Ca", "Ca", "Ca", "Ca", "Ca", "Ca", "Ca", "Ca", "Ca", "Ca", "Ca", "Ca", "Ca", "Ca", "Ca", "Ca", "Ca", "Ca", "Ca", "Ca", "Ca", "Ca", "Ca", "Ca"], "positions_angstrom": [[12.223, 3.23, 14.562], [17.517, 8.21, 14.532], [6.936, -1.651, 14.532], [9.656, 2.776, 14.092], [14.928, 7.652, 14.086], [4.376, -2.168, 14.137], [7.326, 1.04, 13.64], [12.612, 5.934, 13.692], [2.059, -3.867, 13.64], [9.426, 0.832, 13.428], [14.713, 5.726, 13.431], [2.221, 0.814, 13.413], [11.537, 0.715, 13.173], [16.831, 5.623, 13.183], [4.333, 0.7, 13.163], [12.995, 2.274, 12.851], [18.275, 7.19, 12.849], [5.772, 2.286, 12.83], [7.243, 3.84, 12.584], [14.459, 3.828, 12.611], [1.96, -1.086, 12.578], [9.382, 3.702, 12.232], [16.586, 3.7, 12.233], [4.091, -1.224, 12.242], [11.524, 3.553, 11.917], [16.796, 8.456, 11.913], [6.226, -1.368, 11.909], [9.186, 1.724, 11.386], [14.463, 6.632, 11.387], [3.908, -3.193, 11.388], [13.474, 1.516, 10.904], [18.747, 6.425, 10.897], [6.249, 1.515, 10.892], [9.183, 4.56, 10.269], [16.396, 4.56, 10.273], [3.896, -0.358, 10.266], [11.331, 4.453, 9.996], [18.548, 4.453, 9.996], [6.046, -0.46, 9.996], [8.183, -0.565, 9.728], [13.469, 4.348, 9.728], [0.966, -0.565, 9.728], [9.654, 0.958, 9.438], [14.94, 5.871, 9.438], [2.437, 0.958, 9.438], [11.115, 2.492, 9.107], [16.401, 7.405, 9.107], [5.829, -2.422, 9.107], [13.24, 2.412, 8.883], [18.526, 7.325, 8.883], [6.024, 2.412, 8.883], [8.162, 2.275, 8.646], [13.448, 7.188, 8.646], [2.876, -2.638, 8.646], [11.168, 5.369, 8.083], [18.385, 5.369, 8.083], [5.882, 0.456, 8.083], [9.98, 0.173, 7.452], [15.266, 5.086, 7.452], [2.764, 0.173, 7.452], [13.033, 3.26, 6.89], [18.319, 8.173, 6.89], [7.748, -1.654, 6.89], [7.951, 3.155, 6.614], [15.168, 3.155, 6.614], [2.665, -1.759, 6.614], [10.087, 3.144, 6.505], [15.373, 8.058, 6.505], [4.801, -1.769, 6.505], [11.641, 4.616, 6.042], [18.858, 4.616, 6.042], [6.356, -0.297, 6.042], [7.845, 1.229, 5.957], [13.131, 6.143, 5.957], [2.559, -3.684, 5.957], [9.898, 1.328, 5.5], [15.183, 6.242, 5.5], [2.681, 1.328, 5.5], [11.942, 1.009, 5.64], [17.228, 5.922, 5.64], [4.726, 1.009, 5.64], [2.353, -0.273, 15.774], [1.174, -3.736, 16.684], [7.501, 4.668, 15.792], [5.72, 0.786, 16.415], [14.732, 4.506, 15.908], [12.816, 0.66, 16.526], [17.736, 2.784, 17.331], [4.777, -2.331, 18.538], [1.001, -1.0, 19.591], [9.875, -0.429, 19.638], [6.292, 1.019, 19.964], [15.138, 1.675, 19.701], [11.571, 3.056, 19.404], [16.912, 5.25, 19.948], [3.562, -0.038, 22.506], [1.849, -3.547, 22.506], [8.921, 2.068, 22.506], [7.207, -1.442, 22.506], [14.279, 4.174, 22.506], [12.565, 0.664, 22.506], [17.923, 2.77, 22.506], [4.528, -2.494, 25.28], [0.883, -1.091, 25.28], [9.886, -0.389, 25.28], [6.242, 1.015, 25.28], [15.244, 1.717, 25.28], [11.6, 3.121, 25.28], [16.958, 5.226, 25.28]]}, "structure_relaxed_by_DFT": {"cell_angstrom": [[1.931, -4.913, 0.0], [17.789, 9.826, 0.0], [0.0, 0.0, 30.78]], "elements": ["Ta", "Ta", "Ta", "Ta", "Ta", "Ta", "Ta", "Ta", "Ta", "N", "N", "N", "Ta", "Ta", "Ta", "N", "N", "N", "Ta", "Ta", "Ta", "N", "N", "N", "Ta", "Ta", "Ta", "Ta", "Ta", "Ta", "Ta", "Ta", "Ta", "Ta", "Ta", "Ta", "N", "N", "N", "Ta", "Ta", "Ta", "N", "N", "N", "Ta", "Ta", "Ta", "N", "N", "N", "Ta", "Ta", "Ta", "Ta", "Ta", "Ta", "Ta", "Ta", "Ta", "Ta", "Ta", "Ta", "N", "N", "N", "Ta", "Ta", "Ta", "N", "N", "N", "Ta", "Ta", "Ta", "N", "N", "N", "Ta", "Ta", "Ta", "Ca", "Ca", "Ca", "Ca", "Ca", "Ca", "Ca", "Ca", "Ca", "Ca", "Ca", "Ca", "Ca", "Ca", "Ca", "Ca", "Ca", "Ca", "Ca", "Ca", "Ca", "Ca", "Ca", "Ca", "Ca", "Ca", "Ca", "Ca"], "positions_angstrom": [[12.306, 3.189, 14.551], [17.579, 8.171, 14.547], [7.035, -1.716, 14.533], [9.698, 2.796, 14.1], [14.974, 7.678, 14.066], [4.424, -2.133, 14.114], [7.335, 0.994, 13.594], [12.622, 5.911, 13.633], [2.076, -3.903, 13.583], [9.419, 0.84, 13.427], [14.712, 5.731, 13.43], [2.22, 0.831, 13.414], [11.539, 0.746, 13.13], [16.838, 5.652, 13.134], [4.331, 0.739, 13.118], [13.021, 2.266, 12.796], [18.306, 7.189, 12.818], [5.806, 2.273, 12.781], [7.257, 3.842, 12.518], [14.466, 3.84, 12.528], [1.975, -1.078, 12.509], [9.39, 3.706, 12.224], [16.599, 3.708, 12.205], [4.107, -1.213, 12.226], [11.537, 3.592, 11.924], [16.82, 8.496, 11.91], [6.25, -1.33, 11.914], [9.198, 1.736, 11.378], [14.476, 6.645, 11.375], [3.919, -3.178, 11.373], [13.472, 1.524, 10.878], [18.749, 6.441, 10.877], [6.254, 1.524, 10.87], [9.186, 4.553, 10.248], [16.4, 4.554, 10.245], [3.9, -0.362, 10.244], [11.331, 4.453, 9.996], [18.548, 4.453, 9.996], [6.046, -0.46, 9.996], [8.183, -0.565, 9.728], [13.469, 4.348, 9.728], [0.966, -0.565, 9.728], [9.654, 0.958, 9.438], [14.94, 5.871, 9.438], [2.437, 0.958, 9.438], [11.115, 2.492, 9.107], [16.401, 7.405, 9.107], [5.829, -2.422, 9.107], [13.24, 2.412, 8.883], [18.526, 7.325, 8.883], [6.024, 2.412, 8.883], [8.162, 2.275, 8.646], [13.448, 7.188, 8.646], [2.876, -2.638, 8.646], [11.168, 5.369, 8.083], [18.385, 5.369, 8.083], [5.882, 0.456, 8.083], [9.98, 0.173, 7.452], [15.266, 5.086, 7.452], [2.764, 0.173, 7.452], [13.033, 3.26, 6.89], [18.319, 8.173, 6.89], [7.748, -1.654, 6.89], [7.951, 3.155, 6.614], [15.168, 3.155, 6.614], [2.665, -1.759, 6.614], [10.087, 3.144, 6.505], [15.373, 8.058, 6.505], [4.801, -1.769, 6.505], [11.641, 4.616, 6.042], [18.858, 4.616, 6.042], [6.356, -0.297, 6.042], [7.845, 1.229, 5.957], [13.131, 6.143, 5.957], [2.559, -3.684, 5.957], [9.898, 1.328, 5.5], [15.183, 6.242, 5.5], [2.681, 1.328, 5.5], [11.942, 1.009, 5.64], [17.228, 5.922, 5.64], [4.726, 1.009, 5.64], [2.343, -0.253, 15.755], [1.05, -3.854, 16.579], [7.534, 4.719, 15.784], [5.68, 0.62, 16.316], [14.797, 4.584, 15.84], [12.897, 0.607, 16.403], [17.739, 2.781, 17.327], [4.753, -2.38, 18.526], [0.973, -1.042, 19.434], [9.856, -0.448, 19.599], [6.292, 1.061, 19.782], [15.071, 1.633, 19.552], [11.48, 3.004, 19.15], [16.861, 5.221, 19.841], [3.534, -0.05, 22.346], [1.82, -3.559, 22.346], [8.892, 2.056, 22.346], [7.178, -1.454, 22.346], [14.25, 4.161, 22.346], [12.536, 0.652, 22.346], [17.894, 2.758, 22.346], [4.499, -2.507, 25.12], [0.854, -1.103, 25.12], [9.857, -0.401, 25.12], [6.213, 1.003, 25.12], [15.215, 1.705, 25.12], [11.571, 3.108, 25.12], [16.929, 5.214, 25.12]]}, "work_of_adhesion_is_capped": "The calculated work to part is larger than the metal's own work of cohesion, so the work of adhesion is the latter. The work to part is the interface's, and a margin of under about 0.1 J/m² doesn't settle which would break first.", "notes_on_the_results": {"warnings": ["The first layer's atoms have moved sideways against one another by 1.4 Å in rms, so that layer has turned or rearranged under the rest of the film, and the results are for that structure. In PET-MAD this placing takes 2.09 J/m² to part, against a median of 2.09 for all 16."]}, "run_times": ["search of a film's placings with PET-MAD (109 atoms): 104 s on 16 vCPUs (AMD EPYC).", "r²SCAN+rVV10 relaxation of a slab, 6 runs (28 to 109 atoms): 34 to 709 s each on 16 vCPUs (AMD EPYC)."]}